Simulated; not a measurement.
{"formula": "Sr3DyRhO6", "space_group": "R-3c", "property": "large polarons", "method": {"name": "r²SCAN, by Fröhlich's model and Feynman's solution of it, from the band masses, the Born charges and the vibrations at Γ", "program": "our DFT code", "known_error": "In our tests on six simple semiconductors and halides, the electrons' coupling lay within 20% of the value that follows from measurements in five (listed by Devreese, arXiv:cond-mat/0004497) and was half of it in CuCl (whose measured phonon we took from memory), and holes, edges of d or f bands and compounds of Pb, Bi or Po weren't tested; none of those tests used our PAW files with 4f in the core."}, "notes": ["With 4f held in the core, the band edges are those of the other electrons, and the real crystal may have a 4f level between them.", "Masses are in electron masses, at the polar phonons' energy from each band edge, and α is the Fröhlich coupling. The model leaves out short-range forces, which can trap a carrier whatever its α.", "Here k is in the reciprocal vectors of the cell that is given.", "The remaining notes are on the crystal's structure and ground state.", "Dy is calculated as trivalent, with its 4f electrons held in the core, so their moment and levels are left out. Its PAW file is pslibrary's, regenerated with an added f projector that was set by agreement with VASP.", "The gap in r²SCAN is usually too narrow, but the 4f levels that are left out, above all Pr's and Tb's, can really lie inside a wide gap, and make the real one narrower still."], "structure": {"cell": {"a": 9.777, "c": 11.318}, "sites": [["Sr", "18e", 0.3695, 0, 0.25], ["Dy", "6a", 0, 0, 0.25], ["Rh", "6b", 0, 0, 0], ["O", "36f", 0.0224, 0.1789, 0.3876]], "relaxed_in": "r²SCAN", "starting_structure": "a calculated one from the Materials Project"}, "values": {"electron_frohlich_coupling": 5.47, "electron_polaron_binding_meV": 311, "electron_polaron_mass_m_e": null, "hole_frohlich_coupling": null, "hole_polaron_binding_meV": null, "hole_polaron_mass_m_e": null, "mean_longitudinal_polar_phonon_meV": 52}, "ground_state": {"method": "r²SCAN", "program": "our DFT code", "energy_above_hull_meV_per_atom": 0, "magnetic_order_without_4f_moments": "none"}, "notes_on_the_results": {"notes": ["ε∞ is 4.44 and ε₀ is 13.3, and 1/ε∞ − 1/ε₀, as a mean over directions, is 0.150. The longitudinal polar modes that screen most lie between 30 and 74 meV.", "Electrons, at a point near k = (0.48, 0.05, 0.25): the conductivity mass is 4.6, and α uses ⟨√m⟩² = 4.9. Summed over the polar modes, α is 5.47, and with a mean phonon of 52 meV the length √(ħ/2mω) is 3.9 Å. The polaron is bound by 311 meV, and its mass is 33. With the band's anisotropy, the coupling adds to the polaron's mass, to first order, as α = 6.78 would in a round band. By direction and band, the masses run from about 2.2 to 16 or more, so one mass stands for them only roughly. The polaron's mass counts as no value, since at so strong a coupling it rises steeply with any error in α, and the carrier may trap itself.", "Holes, at the zone-boundary point k = (0.5, 0.5, 0): the conductivity mass is 5.0, and α uses ⟨√m⟩² = 4.3. Summed over the polar modes, α is 5.09, and with a mean phonon of 52 meV the length √(ħ/2mω) is 4.1 Å. The polaron is bound by 288 meV, and its mass is 24. With the band's anisotropy, the coupling adds to the polaron's mass, to first order, as α = 5.80 would in a round band. By direction and band, the masses run from about 2.8 to 13 or more, so one mass stands for them only roughly. The polaron's mass is unsure, since at so strong a coupling it rises steeply with any error in α, and the carrier may trap itself. None of these numbers for the holes counts as a value, since in r²SCAN another valley at Γ, or a flat stretch of the band, lies within 0.05 eV of their edge, and the model leaves that out.", "Each band within 0.12 eV of an edge is calculated out to 0.4 Å⁻¹ from it, and interpolated smoothly between the calculated directions. The conductivity mass is from the carriers' mean squared speed in those bands, by Boltzmann's weights. Their kT is set to two fifths of the phonons' energy, so that a parabolic band's current would be carried at that energy.", "For the coupling and the range of masses, a band is taken as a parabola in each direction, which understates α and the polaron's mass where it flattens further out. Where it doesn't reach the phonons' energy, the parabola is fitted where it comes nearest to that, and is rough. In the coupling, a split-off band counts by its Boltzmann factor at 300 K, or is left out if it's over 0.04 eV away and flat in some direction. A polaron's mass is the conductivity mass times the factor that Feynman's whole solution gives for the ellipsoid that best fits its band."]}, "run_times": {"this_property": ["Our DFT code, r²SCAN DFPT Γ-point phonons, permittivity and Born charges with their ground state (22 atoms, 54 k-points, 96-point k-mesh for the field's response in a reduced basis): 6.0 min on 16 vCPUs (AMD EPYC).", "Our DFT code, r²SCAN single point with band energies, 2 runs (22 atoms, 32 k-points): 16 s (bands at 105 k-points) and 36 s (bands at 393 k-points) on 16 vCPUs (AMD EPYC).", "Our DFT code, r²SCAN single point with band energies, 3 runs (22 atoms, 32 k-points): from 9 s (bands at 1 k-point) to 15 s (bands at 3 k-points) on 4 vCPUs (AMD EPYC), summing to 37 s.", "Together these used 1.9 vCPU-hours."]}}